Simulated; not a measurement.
{"material": "Al0.67Sc0.33N with Hf on 6.25% of the cation sites and compensating vacancies on 2.08% of the cation sites, stress-free", "series": ["Wurtzites with 3 Hf on cation sites and 1 cation vacancy, in a cell of 48 formula units, stress-free: the host changes", "Al0.67Sc0.33N with 3 X on cation sites and 1 cation vacancy, in a cell of 48 formula units, stress-free: the element X changes", "Al0.67Sc0.33N with 3n Hf on cation sites and n cation vacancies, in a cell of 48 formula units, stress-free: the number n changes"], "method": "Plane-wave PAW DFT in our DFT code, with static nuclei, in a neutral periodic cell of 48 formula units, Al28Sc16Hf3N48. Structures were searched with the learned potential PET-MAD, which also proposed the steps, and relaxed on r²SCAN+rVV10's forces at the k-point (¼, ¼, ¼). Values in r²SCAN, PBEsol and LDA are each relaxed again in that functional, on its own lattice, and HSE06's are single points on the r²SCAN+rVV10 structures. Energies, gaps and charges are taken on four k-points that include Γ, after a search for lower electronic states, which also tries spin in the main method, and in the others if the gap is narrow. A gap is between the last filled and the first empty level there, a defect's included. The smooth cutoff is centred at 570 eV, or 510 eV in HSE06. The cell's size and c/a are free, and it keeps its hexagonal or cubic shape. The cations are in one fixed quasi-random arrangement. Coordinations are Hoppe's effective ones, with their weighted bond lengths. PET-MAD tried each compensating vacancy or guest anion on each site in turn, separately in each stress-free phase. The layered structure is the wurtzite's own cell, relaxed with each column's mean buckling held at zero, so it needn't be a minimum. Rock salt and zinc blende have a quasi-random arrangement of their own. Two cells' levels are lined up by the mean electrostatic potential at their N atoms. There is no vibrational, surface or interface energy.", "known_errors": ["The checks against measurements give mean differences, for r²SCAN+rVV10 unless another method is named. Our marks were set beforehand. A value's is in brackets, and changes between compositions or stresses have to be within 50% of their size, with 80% going the right way.", "The lattice constant a, against AlScN and GaScN films: 0.8% off on 13 values (mark 1%); the changes are 31% off; 9 of 9 go the right way. This met our marks.", "The ratio c/a, against AlScN, AlBN, GaScN and ZnMgO films: 0.9% off on 20 values (mark 1.5%); the changes are 33% off; 12 of 12 go the right way. This met our marks.", "The HSE06 gap, against AlScN, AlBN, AlYN and ZnMgO films: 12% off on 13 values (mark 10%); the changes are 39% off; 7 of 8 go the right way. This missed our marks.", "The dopant's share past which rock salt is lower than wurtzite, against where it first appears in films: 33% off on 4 values (mark 25%). This missed our marks. It's 49% against 35 to 40% in AlScN, 37% against 58% in ZnMgO, and 19% against 30% in AlCrN.", "Other dopants weren't checked, nor the effects of vacancies or strain.", "VASP's r²SCAN+rVV10 differs by 1% on 7 energies (of 339 meV per formula unit on average).", "In undoped crystals, on 33 energies (of 350 meV per formula unit on average), the differences from the RPA are 3% for r²SCAN+rVV10, 5% for r²SCAN, 9% for PBEsol, 6% for LDA and 4% for HSE06.", "A doped cell's stress-free phases are searched twice, the second time harder. So a lower form may remain.", "Another quasi-random arrangement of the dopants changed 36 energies between phases by 5% on average, and 27 meV per formula unit at most."], "energy_over_the_wurtzite_phase_meV_per_formula_unit": {"layered hexagonal (held flat)": {"r²SCAN+rVV10": 48.8, "r²SCAN": 58.5, "PBEsol": 18.4, "LDA": 9.8, "HSE06": 48.1, "methods_agree_on_the_sign": "yes"}, "rock salt": {"r²SCAN+rVV10": 51.9, "r²SCAN": 97.1, "PBEsol": -13.1, "LDA": -35.5, "HSE06": 64.6, "methods_agree_on_the_sign": "no"}, "zinc blende": {"r²SCAN+rVV10": 143.9, "r²SCAN": 140.4, "PBEsol": 138.8, "LDA": 146.5, "HSE06": 146.8, "methods_agree_on_the_sign": "yes"}}, "lowest_of_these": {"r²SCAN+rVV10": "wurtzite", "r²SCAN": "wurtzite", "PBEsol": "rock salt", "LDA": "rock salt", "HSE06": "wurtzite"}, "changes": {"from": "AlN with Sc on 33.3% of the cation sites, stress-free", "the layered hexagonal (held flat) phase's energy over the wurtzite phase's, in meV per formula unit": {"r²SCAN+rVV10": -26.8, "r²SCAN": -27.8, "PBEsol": -22.3, "LDA": -21.2, "HSE06": -26.0, "methods_agree_on_the_sign": "yes"}, "the rock salt phase's energy over the wurtzite phase's, in meV per formula unit": {"r²SCAN+rVV10": -50.0, "r²SCAN": -50.3, "PBEsol": -39.5, "LDA": -38.8, "HSE06": -44.4, "methods_agree_on_the_sign": "yes"}, "the zinc blende phase's energy over the wurtzite phase's, in meV per formula unit": {"r²SCAN+rVV10": 40.3, "r²SCAN": 38.3, "PBEsol": 39.9, "LDA": 43.3, "HSE06": 39.9, "methods_agree_on_the_sign": "yes"}, "the wurtzite phase's gap, in eV": {"r²SCAN+rVV10": -0.8, "r²SCAN": -0.83, "PBEsol": -0.66, "LDA": -0.63, "HSE06": -0.9, "methods_agree_on_the_sign": "yes"}, "the wurtzite phase's last filled and first empty levels, in eV": {"HSE06": [0.8, -0.1]}}, "phases": {"wurtzite": {"search": "PET-MAD relaxed 91 starts, of which 91 kept this phase, and r²SCAN+rVV10 refined 6.", "r²SCAN+rVV10": {"a_A": 3.31, "c_A": 4.947, "c_over_a": 1.495, "mean_u": 0.4051, "least_and_most_buckling_of_a_column_A": [0.08, 0.6], "volume_per_cation_site_A3": 23.47, "by_element": {"Al": {"coordination": 4.0, "bond_A": 1.909, "bader_charge_e": 2.49}, "Sc": {"coordination": 4.0, "bond_A": 2.082, "bader_charge_e": 1.88}, "Hf": {"coordination": 4.2, "bond_A": 2.067, "bader_charge_e": 2.33}, "N": {"coordination": 3.7, "bond_A": 1.96, "bader_charge_e": -2.23}}}, "r²SCAN": {"a_A": 3.312, "c_A": 4.97}, "PBEsol": {"a_A": 3.319, "c_A": 4.912}, "LDA": {"a_A": 3.297, "c_A": 4.85}, "gap_eV": {"r²SCAN+rVV10": 2.9, "r²SCAN": 2.92, "PBEsol": 2.53, "LDA": 2.51, "HSE06": 3.68}, "lowest_sites_found": [{"what": "cation vacancy", "bonded_sites": ["N", "N", "N", "N"], "nearest_dopant_A": 3.1}]}, "layered hexagonal (held flat)": {"r²SCAN+rVV10": {"a_A": 3.461, "c_A": 4.315, "c_over_a": 1.247, "mean_u": 0.5, "least_and_most_buckling_of_a_column_A": [0.0, 0.0], "volume_per_cation_site_A3": 22.39, "by_element": {"Al": {"coordination": 4.5, "bond_A": 1.978, "bader_charge_e": 2.51}, "Sc": {"coordination": 4.8, "bond_A": 2.111, "bader_charge_e": 1.88}, "Hf": {"coordination": 4.7, "bond_A": 2.094, "bader_charge_e": 2.34}, "N": {"coordination": 4.4, "bond_A": 2.025, "bader_charge_e": -2.24}}}, "r²SCAN": {"a_A": 3.466, "c_A": 4.323}, "PBEsol": {"a_A": 3.465, "c_A": 4.301}, "LDA": {"a_A": 3.439, "c_A": 4.261}, "gap_eV": {"r²SCAN+rVV10": 1.83, "r²SCAN": 1.86, "PBEsol": 1.43, "LDA": 1.37, "HSE06": 2.62}, "last_filled_and_first_empty_levels'_shifts_from_the_wurtzite_phase_eV": {"HSE06": [0.53, -0.53]}}, "rock salt": {"search": "PET-MAD relaxed 91 starts, of which 91 kept this phase, and r²SCAN+rVV10 refined 13.", "r²SCAN+rVV10": {"a_A": 4.255, "volume_per_cation_site_A3": 19.26, "by_element": {"Al": {"coordination": 5.8, "bond_A": 2.073, "bader_charge_e": 2.52}, "Sc": {"coordination": 5.8, "bond_A": 2.172, "bader_charge_e": 1.89}, "Hf": {"coordination": 5.9, "bond_A": 2.152, "bader_charge_e": 2.38}, "N": {"coordination": 5.6, "bond_A": 2.108, "bader_charge_e": -2.25}}}, "r²SCAN": {"a_A": 4.262}, "PBEsol": {"a_A": 4.252}, "LDA": {"a_A": 4.217}, "gap_eV": {"r²SCAN+rVV10": 1.28, "r²SCAN": 1.31, "PBEsol": 0.83, "LDA": 0.76, "HSE06": 2.0}, "last_filled_and_first_empty_levels'_shifts_from_the_wurtzite_phase_eV": {"HSE06": [0.36, -1.33]}, "lowest_sites_found": [{"what": "cation vacancy", "bonded_sites": ["N", "N", "N", "N", "N", "N"], "nearest_dopant_A": 3.0}]}, "zinc blende": {"search": "PET-MAD relaxed 91 starts, of which 91 kept this phase, and r²SCAN+rVV10 refined 12.", "r²SCAN+rVV10": {"a_A": 4.575, "volume_per_cation_site_A3": 23.94, "by_element": {"Al": {"coordination": 4.0, "bond_A": 1.913, "bader_charge_e": 2.48}, "Sc": {"coordination": 4.0, "bond_A": 2.075, "bader_charge_e": 1.87}, "Hf": {"coordination": 3.9, "bond_A": 2.031, "bader_charge_e": 2.27}, "N": {"coordination": 3.7, "bond_A": 1.962, "bader_charge_e": -2.21}}}, "r²SCAN": {"a_A": 4.582}, "PBEsol": {"a_A": 4.575}, "LDA": {"a_A": 4.538}, "gap_eV": {"r²SCAN+rVV10": 2.11, "r²SCAN": 2.14, "PBEsol": 1.73, "LDA": 1.73, "HSE06": 2.77}, "last_filled_and_first_empty_levels'_shifts_from_the_wurtzite_phase_eV": {"HSE06": [0.12, -0.79]}, "lowest_sites_found": [{"what": "cation vacancy", "bonded_sites": ["N", "N", "N", "N"], "nearest_dopant_A": 3.2}]}}, "r²SCAN+rVV10_structure_of_the_wurtzite_phase": {"cell_A": [[9.93, 0.0, 0.0], [0.0, 11.466, 0.0], [0.0, 0.0, 9.895]], "fractional_positions": {"Al": "0.9986 0.0105 0.0054; 0.1673 0.2405 0.0021; 0.9988 0.1591 0.2535; 0.9935 0.0052 0.5043; 0.1522 0.2520 0.5023; 0.9975 0.1630 0.7559; 0.1683 0.4125 0.7581; 0.1580 0.9272 0.2572; 0.9976 0.6711 0.7578; 0.1603 0.9236 0.7546; 0.3319 0.1672 0.2680; 0.5053 0.4076 0.2662; 0.5089 0.2452 0.5011; 0.3395 0.4960 0.0099; 0.4979 0.7516 0.0005; 0.5090 0.9209 0.2593; 0.5101 0.7523 0.5072; 0.5014 0.9135 0.7495; 0.8364 0.2429 0.0037; 0.6678 0.1618 0.2582; 0.6693 0.9975 0.5082; 0.8280 0.2337 0.5046; 0.6728 0.1600 0.7520; 0.8313 0.9264 0.2613; 0.6672 0.5033 0.5068; 0.8292 0.7565 0.5111; 0.6695 0.6772 0.7508; 0.8392 0.9252 0.7478", "Sc": "0.1666 0.4044 0.2351; 0.0028 0.4929 0.9757; 0.1669 0.7588 0.9876; 0.1565 0.7567 0.5041; 0.3315 0.0013 0.0057; 0.4973 0.2496 0.0004; 0.3358 0.9942 0.4856; 0.3280 0.1643 0.7289; 0.5007 0.4144 0.7301; 0.3386 0.6739 0.2439; 0.3217 0.4946 0.4847; 0.3358 0.6653 0.7448; 0.6674 0.0010 0.9939; 0.8396 0.4075 0.2762; 0.8298 0.7653 0.9869; 0.6642 0.6704 0.2503", "Hf": "0.9931 0.6724 0.2483; 0.8477 0.4133 0.7079; 0.6689 0.4958 0.9922", "N": "0.9944 0.0008 0.1982; 0.1669 0.2230 0.1934; 0.9935 0.1641 0.4452; 0.1665 0.3974 0.4327; 0.0018 0.0040 0.6951; 0.1432 0.2566 0.6954; 0.0005 0.1698 0.9484; 0.1871 0.4034 0.9600; 0.9924 0.5008 0.1892; 0.1637 0.7677 0.2048; 0.9815 0.6843 0.4483; 0.1475 0.9290 0.4451; 0.0149 0.5083 0.7453; 0.1545 0.7594 0.7223; 0.9950 0.6714 0.9543; 0.1531 0.9338 0.9456; 0.3373 0.0015 0.2281; 0.5000 0.2449 0.2168; 0.3322 0.1769 0.4651; 0.5132 0.4103 0.4615; 0.3323 0.9831 0.6999; 0.5171 0.2383 0.6939; 0.3253 0.1685 0.9398; 0.4936 0.4217 0.9426; 0.3529 0.4928 0.2066; 0.5039 0.7686 0.1901; 0.3449 0.6802 0.4588; 0.5214 0.9087 0.4490; 0.3195 0.4912 0.6958; 0.5146 0.7556 0.6971; 0.3434 0.6577 0.9636; 0.4963 0.9053 0.9395; 0.6674 0.0030 0.2060; 0.8337 0.2352 0.1980; 0.6660 0.1572 0.4500; 0.8117 0.3982 0.4861; 0.6671 0.9972 0.7036; 0.8352 0.2276 0.6948; 0.6756 0.1725 0.9427; 0.8283 0.3964 0.9329; 0.6615 0.4883 0.2017; 0.8277 0.7707 0.1976; 0.6698 0.6667 0.4602; 0.8313 0.9212 0.4561; 0.6748 0.5178 0.7033; 0.8345 0.7573 0.7097; 0.6553 0.6707 0.9466; 0.8478 0.9358 0.9361"}}, "run_times": ["one phase's search with PET-MAD, and its r²SCAN+rVV10 relaxations in our DFT code, 6 runs (95 atoms): 421 to 717 s each on 8 vCPUs (AMD EPYC, Intel Xeon).", "one route's r²SCAN+rVV10 relaxations and elastic bands in our DFT code, with starts and steps from PET-MAD (95 atoms): 1,261 s on 8 vCPUs (Intel Xeon).", "r²SCAN+rVV10 single points in our DFT code, with a search for lower electronic states and Bader charges (95 atoms): 856 s on 8 vCPUs (AMD EPYC 9755).", "the phases, bands and saddle relaxed again in r²SCAN, in our DFT code, with steps from PET-MAD (95 atoms): 780 s on 8 vCPUs (AMD EPYC 9755).", "r²SCAN single points in our DFT code, with a search for lower electronic states (95 atoms): 417 s on 8 vCPUs (AMD EPYC 9755).", "the phases, bands and saddle relaxed again in PBEsol, in our DFT code, with steps from PET-MAD (95 atoms): 787 s on 8 vCPUs (AMD EPYC 9755).", "PBEsol single points in our DFT code, with a search for lower electronic states (95 atoms): 134 s on 8 vCPUs (AMD EPYC 9755).", "the phases, bands and saddle relaxed again in LDA, in our DFT code, with steps from PET-MAD (95 atoms): 775 s on 8 vCPUs (AMD EPYC 9755).", "LDA single points in our DFT code, with a search for lower electronic states (95 atoms): 113 s on 8 vCPUs (AMD EPYC 9755).", "HSE06 single points in our DFT code, with a search for lower electronic states (95 atoms): 58 s on one H100."]}